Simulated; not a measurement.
{"formula": "GeS2", "space_group": "Fdd2", "property": "electric field gradients and quadrupole couplings", "method": {"name": "r²SCAN+rVV10", "program": "dft", "known_error": "In our tests on 74 crystals, 83 quadrupole couplings of various elements lay typically 10% from the measured ones, and within 25% four times in five, though small ones can be far off."}, "notes": ["The gradients are for atoms at rest. Vzz is the tensor's principal value of largest size. A coupling is the size of eQVzz/h, for the isotope's tabulated quadrupole moment Q (Stone, IAEA, INDC(NDS)-0833, 2021). A site's number counts its element's sites in the structure's order.", "The remaining notes are on the crystal's structure and ground state.", "The gap in r²SCAN+rVV10 is typically 20 to 30% too narrow, by our tests."], "structure": {"cell": {"a": 11.762, "b": 22.525, "c": 6.885}, "sites": [["Ge", "8a", 0, 0, 0], ["Ge", "16b", 0.1243, 0.1124, 0.2664], ["S", "16b", 0.0497, 0.4258, 0.3032], ["S", "16b", 0.0595, 0.3716, 0.8174], ["S", "16b", 0.0907, 0.2712, 0.4115]], "relaxed_in": "r²SCAN+rVV10", "starting_structure": "a calculated one from the Materials Project"}, "values": {"sites": {"Ge1": {"Vzz_1e21_V_per_m2": -2.4, "asymmetry": 0.31, "isotope": "73Ge", "quadrupole_coupling_size_MHz": 11.4, "highest_NQR_line_MHz": 1.88}, "Ge2": {"Vzz_1e21_V_per_m2": -1.27, "asymmetry": 0.63, "isotope": "73Ge", "quadrupole_coupling_size_MHz": 6.01, "highest_NQR_line_MHz": 0.968}, "S1": {"Vzz_1e21_V_per_m2": -18.6, "asymmetry": 0.47, "Vzz_axis": "at 89° to its shortest bond (to Ge)", "isotope": "33S", "quadrupole_coupling_size_MHz": 31.2, "highest_NQR_line_MHz": 16.2}, "S2": {"Vzz_1e21_V_per_m2": -18.9, "asymmetry": 0.44, "Vzz_axis": "at 89° to its shortest bond (to Ge)", "isotope": "33S", "quadrupole_coupling_size_MHz": 31.7, "highest_NQR_line_MHz": 16.3}, "S3": {"Vzz_1e21_V_per_m2": -19.2, "asymmetry": 0.5, "Vzz_axis": "at 88° to its shortest bond (to Ge)", "isotope": "33S", "quadrupole_coupling_size_MHz": 32.3, "highest_NQR_line_MHz": 16.8}}}, "ground_state": {"method": "r²SCAN+rVV10", "program": "dft", "energy_above_hull_meV_per_atom": 6, "magnetic_order": "none"}, "notes_on_the_results": {"notes": ["By Löwdin's projections, S1's p orbital along the axis of Vzz holds 1.81 electrons, and the two across it 1.34 each on average; S2's p orbital along the axis of Vzz holds 1.81 electrons, and the two across it 1.33 each on average; S3's p orbital along the axis of Vzz holds 1.82 electrons, and the two across it 1.33 each on average. These counts move charge from anions to cations, so they compare only between sites with like neighbours, and to about 0.03 electron. In our tests such counts followed large changes of a gradient, but not always those of about 10%.", "The remaining notes are on the crystal's structure and ground state.", "The crystal's relaxation began in space group P1 with 18 atoms in the primitive cell, and ended within 0.03 Å of the higher symmetry of space group Fdd2.", "The crystal lies 6 meV per atom above another structure of this formula, a measured one (COD 1528803) in space group I-42d."]}, "run_times": {"this_property": ["r²SCAN+rVV10 single point with electric field gradients (18 atoms, 108 k-points): 33 s on 16 vCPUs (AMD EPYC).", "r²SCAN+rVV10 single point (18 atoms, 108 k-points): 38 s on 16 vCPUs (AMD EPYC).", "Together these used 19 vCPU-minutes."]}}